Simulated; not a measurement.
{"formula": "IrIn", "space_group": "C2/m", "property": "optical response and colour of a metal", "method": {"name": "r²SCAN", "program": "dft", "known_error": "In our tests on 21 metals, its reflectance near 633 nm missed the measured one by 4 percentage points in the median, but by 19 to 28 in copper, TiN and AuAl₂, and in an earlier test by 38 in VN."}, "notes": ["The spectrum is that of independent particles, without local fields or spin–orbit coupling. The free electrons' damping isn't calculated, but taken as 0.1 eV. The transitions between bands are smeared by 0.1 eV, and their lifetimes, which would smooth peaks and dips, are left out.", "A reflectance is a flat surface's at normal incidence, and the colour is that of its mirror reflection in daylight. They and ε are means over polarisations. The film is free-standing and has that mean ε, and the sunlight is AM1.5G. The sphere is far smaller than the wavelength, and a value for a range is a mean over photon energy.", "The lowest plasmon is taken as the first energy at which ε₁ rises through zero with an ε₂ under 2, or under 5 if that zero is sharp. The strongest peak of energy loss can lie far higher. Over 8 eV ε₁ often grazes zero, so the plasmon can be many eV wide, and another zero could have counted. Its energy hasn't been tested against measurement."], "structure": {"cell": {"a": 13.124, "b": 4.451, "c": 7.461, "beta": 123.32}, "sites": [["Ir", "2a", 0, 0, 0], ["Ir", "4i", 0.1006, 0, 0.4381], ["Ir", "4i", 0.2555, 0, 0.277], ["In", "2d", 0, 0.5, 0.5], ["In", "4i", 0.1545, 0, 0.853], ["In", "4i", 0.3693, 0, 0.749]], "relaxed_in": "r²SCAN", "starting_structure": "a calculated one from the Alexandria database"}, "values": {"unscreened_plasma_energy_of_free_electrons_eV": 3.77, "least_unscreened_plasma_energy_over_polarisations_eV": 2.27, "polarisation_of_plasmon_and_onset": "in the direction in which the crystal conducts best", "lowest_plasmon_eV": 12.87, "interband_onset_eV": null, "reflectance_percent": {"450 nm": 48, "550 nm": 53, "633 nm": 55, "650 nm": 56}, "permittivity_at_633_nm": {"ε1": -1.6, "ε2": 19}, "interband_ε2": {"0.5 eV": 71, "0.75 eV": 44, "1 eV": 35, "1.25 eV": 24, "1.5 eV": 22, "2 eV": 18, "3 eV": 10, "5 eV": 8.4}, "plasmonic_quality_−ε1/ε2_at_633_nm": 0.09, "colour_CIELAB": {"L*": 78, "a*": 0, "b*": 5, "C*": 5}, "sunlight_absorbed_by_an_opaque_piece_percent": 43, "daylight_through_a_10_nm_film_percent": 27, "width_of_hyperbolic_range_eV": 0.0, "absorption_of_a_small_sphere_in_water_um2_per_um3": {"400 to 700 nm": 19, "700 to 1350 nm": 5.6}, "mean_interband_ε2_from_800_to_2500_nm": 37}, "ground_state": {"method": "r²SCAN", "program": "dft", "energy_above_hull_meV_per_atom": 81, "magnetic_order": "none"}, "notes_on_the_results": {"notes": ["The free electrons' plasma energy is 3.77 eV (5.3 along b, 3.1 at 17° from c and 2.3 at 50° from a). The plasmon is given for light polarised in the direction in which the crystal conducts best. That polarisation's ε₁ first rises through zero at 3.26 eV, but with an ε₂ of 8.0 that is too damped to count as a plasmon. The lowest zero that is sharp, or has little loss, is the plasmon at 12.87 eV.", "For light polarised in the direction in which the crystal conducts best, the ε₂ of the transitions between bands is already over 1 at 0.3 eV, the lowest energy that is looked at, so no onset is given. A clear window, in which it stays under 1 just above the plasmon, is looked for only where the plasmon lies under 5 eV.", "At 633 nm, by axis, ε is −4.2 + 17i at 3° from a, −3.9 + 16i along b and 3.1 + 24i nearly perpendicular to the ab plane.", "The absorption of a small sphere of it in water has no strong, clear peak between 0.5 and 5 eV, but rises to 44 μm² per μm³ by 5 eV. The sphere's plasmon needs ε₁ near −3.5 and a small ε₂.", "From 0.3 eV, the lowest energy that is looked at, to 2.16 eV, ε₁ is negative for one polarisation and positive for another, and that is the widest of several such stretches. But to count as hyperbolic it has to be larger in size than ε₂ in both, and no such range is 0.05 eV wide. Within that stretch it comes nearest at 1.40 eV, where ε is −6.7 + 21i along b and 7.3 + 24i at 45° from c."]}, "run_times": {"this_property": ["r²SCAN single point with independent-particle optics (10 atoms, 320 k-points, 80-point k-mesh for the optics, 156 bands, k·p interpolation between the k-points): 3.5 min on 4 vCPUs (Intel Xeon)."]}}